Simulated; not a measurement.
{"formula": "C12H11NO3S2", "space_group": "P-1", "property": "refractive index and optical absorption", "method": {"name": "r²SCAN+rVV10 by independent particles, moved to HSE06's gap, without excitons, local fields, phonons or spin–orbit coupling", "program": "dft", "known_error": "In our tests on three crystals of molecules or rare-gas atoms the refractive index was 6 to 9% too high, partly because their relaxed cells are denser than the measured ones."}, "notes": ["Local fields, which are strong in a molecule or a molecular ion, would lower the index most along its bonds, and can halve the birefringence, though they hardly changed a carbonate's.", "The onsets rest on HSE06's gap, which is too narrow in such crystals, and leave out excitons, which lower a real edge and so take back much of that error, or reverse it. In our two tests, that gap lay 0.3 and 0.4 eV above the measured edge of absorption."], "caution": "The crystal's structure or ground state is in some doubt; see the notes after the results.", "structure": {"cell": {"a": 6.883, "b": 9.501, "c": 9.9, "alpha": 113.36, "beta": 100.55, "gamma": 99.7}, "sites": [["C", "2i", 0.0212, 0.2772, 0.2581], ["C", "2i", 0.2036, 0.9524, 0.3639], ["C", "2i", 0.2055, 0.6759, 0.9291], ["C", "2i", 0.21, 0.245, 0.779], ["C", "2i", 0.2205, 0.1907, 0.901], ["C", "2i", 0.3499, 0.832, 0.8108], ["C", "2i", 0.3841, 0.3317, 0.769], ["C", "2i", 0.396, 0.6959, 0.0184], ["C", "2i", 0.4128, 0.6237, 0.1239], ["C", "2i", 0.4294, 0.2152, -0.0038], ["C", "2i", 0.4541, 0.6593, 0.4657], ["C", "2i", 0.4518, 0.1518, 0.0985], ["H", "2i", 0.0289, 0.3311, 0.3795], ["H", "2i", 0.0477, 0.1601, 0.2272], ["H", "2i", 0.0674, 0.6074, 0.9352], ["H", "2i", 0.1332, 0.3499, 0.2313], ["H", "2i", 0.1328, 0.0489, 0.3738], ["H", "2i", 0.2774, 0.9239, 0.2718], ["H", "2i", 0.2979, 0.5899, 0.4], ["H", "2i", 0.3144, 0.9872, 0.4733], ["H", "2i", 0.3194, 0.0831, 0.1108], ["H", "2i", 0.4951, 0.6475, 0.5716], ["H", "2i", 0.4693, 0.7844, 0.4958], ["O", "2i", 0.0673, 0.1283, 0.9232], ["O", "2i", 0.2649, 0.5301, 0.124], ["O", "2i", 0.3164, 0.8909, 0.7212], ["N", "2i", 0.1828, 0.7415, 0.8318], ["S", "2i", 0.0196, 0.7825, 0.3469], ["S", "2i", 0.3598, 0.4078, 0.6345]], "relaxed_in": "r²SCAN+rVV10", "starting_structure": "a measured one from the Crystallography Open Database"}, "values": {"refractive_index_at_long_wavelengths": 2.07, "electronic_permittivity": 4.28, "refractive_index_at_589_nm": 2.51, "refractive_index_at_589_nm_by_polarisation": {"at 52° from c": 1.79, "at 32° from a": 2.73, "at 37° from b": 2.93}, "birefringence_at_long_wavelengths": 0.657, "birefringence_at_589_nm": 1.139, "abbe_number": null, "onset_of_direct_absorption_at_1_per_μm_eV": 1.87, "onset_above_band_gap_eV": 0.1, "onset_of_direct_absorption_at_10_per_μm_eV": 2.21, "direct_absorption_at_589_nm_per_μm": 7.6, "efficiency_of_an_ideal_solar_cell_0.5_μm_thick_by_direct_absorption_percent": 24.2}, "ground_state": {"method": "r²SCAN+rVV10", "program": "dft", "energy_above_hull_meV_per_atom": 232, "magnetic_order": "none"}, "notes_on_the_results": {"notes": ["Every transition is moved up by 0.65 eV, which makes the least direct gap 1.82 eV, as in HSE06. The band gap in HSE06 is 1.77 eV, and without phonons nothing is absorbed between the two.", "The transition across r²SCAN+rVV10's least direct gap, at Γ, is forbidden or nearly so: its Kane energy 2|p|²/m is under 0.01 eV. The first transition at that point whose mean Kane energy is 1 eV or more lies 2.89 eV higher.", "Some polarisation reaches 1 per μm at 1.85 eV, and at 2.31 eV all of them do, a spread of 0.46 eV. The first polarisation lies at 36° from b and the last at 45° from c, 88° apart.", "Up to 9 eV, the mean ε₂, smoothed by 0.1 eV, has 5 peaks, of which the lowest in energy and the most prominent are 4.6 at 2.4 eV, 3.4 at 3.7 eV, 2.5 at 4.8 eV and 2.0 at 7.0 eV.", "Light of 589 nm lies above the direct gap, so the index there is the real part of a complex one, which we haven't tested and which can change fast with the wavelength. The mean index doesn't rise from 656 nm to 486, where it is 2.60 and 1.76, so it has no Abbe number.", "Sunlight (AM1.5G) offers 20.3 mA/cm² above the band gap of 1.77 eV, of which a film 500 nm thick on a mirror, with no reflection at its front, absorbs 17.9. With only the radiative loss of a perfect absorber with that gap, a film's efficiency would be 24.2%.", "The remaining notes are on the crystal's structure and ground state.", "Its volume ends 5% smaller than in the measured structure from which it began. The calculation leaves out thermal and zero-point expansion.", "In our tests on crystals of molecules, so narrow a gap in r²SCAN+rVV10 was typically 25 to 40% narrower than HSE06's, which may itself be too narrow."]}, "run_times": {"this_property": ["HSE06 single point with band energies (58 atoms, 16 k-points, bands at 5 k-points): 38 s on 32 vCPUs (Intel Xeon).", "r²SCAN+rVV10 single point with independent-particle optics (58 atoms, 36 k-points, 232 bands, k·p interpolation between the k-points): 62 s on 16 vCPUs (Intel Xeon).", "r²SCAN+rVV10 single point with independent-particle optics (58 atoms, 36 k-points, 1 k-point for the optics, 69 empty bands): 40 s on 16 vCPUs (Intel Xeon).", "Together these used 47 vCPU-minutes."]}}